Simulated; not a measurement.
{"material": "amorphous SiO₂/largely crystalline HfO₂ with an oxide layer of 75% Y and 25% Lu", "family": "dipole layers between amorphous silica and largely crystalline hafnia", "design": {"dopant": "Y", "codopant": "Lu", "share": 25}, "added_cations_1e14_per_cm2": {"Lu": 1.81, "Y": 5.44}, "method": "Learned potentials made this structure. NEP89 quenched the two films, and PET-MAD relaxed them, and then, with every mass set to 25 u, melted the middle of the stack at 5000 K, held it at 3200 K for 4.5 ps, cooled it to 1400 K in 9 ps and then to 100 K, and relaxed it. r²SCAN at 500 eV (PAW, Γ point, dipole correction) then relaxed it for up to 12 steps, towards 0.12 eV/Å. Atoms tagged 0 stayed where the potentials put them, and those tagged 2 moved as one body. The undoped stacks' and crystalline oxides' values were calculated beforehand in the DFT code, with the same PAW files. A threshold shift is the vacuum step of a blank, which is the same stack with a layer of HfO₂, less this stack's.", "check_against_measurements": "This method missed its check: for six elements, differences between mean shifts were 0.32 V off, where 0.25 was allowed and predicting no change gives 0.44. That supports a large change's direction, and not its size. The other quantities are unchecked. No measured shift was compared for Lu. Measured with Y alone, in other stacks: −0.14 V for 0.1 nm of its oxide, and −0.22 V for 0.7 nm (Zheng et al., IEEE Transactions on Electron Devices, 2022).", "limits": "There is no silicon channel, gate metal or fixed charge, and the layer was put at the interface by hand. The potentials have no explicit long-range electrostatics. PET-MAD's energies favour large dipoles more than r²SCAN's do, so it probably exaggerates differences between layers. The slab's free faces can set its gap. The melt's height is fixed by an assumed volume for each oxide, which the added thickness mostly repeats.", "note": "This is one small glass. Its step scatters from glass to glass by 0.6 to 1.2 V, depending on the layer, so only the mean of many is a prediction. A state's shares are as the DFT code divides it among the atoms, and another division would give other shares.", "zero_of_the_shifts": "The blank only adds HfO₂ to HfO₂, which should shift nothing, yet its vacuum step lies 0.26 ± 0.05 V from that of the stack with no layer, for an unknown cause. So the zero of these shifts is unsure by about that much, and those from the blank were mostly more negative than the measured ones.", "threshold_shift_of_all_cells_V": {"mean": -0.288, "standard_error": 0.077, "cells": 128, "mean_from_the_stack_with_no_layer": -0.024}, "r2SCAN": {"vacuum_step_hafnia_less_silica_eV": -0.826, "slab_gap_eV": 4.269, "highest_filled_state_shares": {"O": 0.95, "Si": 0.0, "Hf": 0.03, "Y": 0.01, "Lu": 0.01}, "lowest_empty_state_shares": {"O": 0.4, "Si": 0.0, "Hf": 0.6, "Y": 0.0, "Lu": 0.0}, "threshold_shift_V": -1.035, "largest_force_left_eV_per_angstrom": 0.123, "dopants": {"Lu": {"effective_coordination_number": 5.99, "oxygen_bond_angstrom": 2.261, "share_of_its_oxygens_on_Si": 0.15, "share_of_its_oxygens_on_Hf": 0.77}, "Y": {"effective_coordination_number": 4.64, "oxygen_bond_angstrom": 2.235, "share_of_its_oxygens_on_Si": 0.42, "share_of_its_oxygens_on_Hf": 0.54}}, "Si_O_Si_bridges": 43, "oxygens_on_one_Si": 10, "O_O_bonds": 0}, "structure_from_the_learned_potentials": {"cell_angstrom": [10.5, 10.5, 29.0], "elements": "O O O O Si O Si O O O O O Si O O Si Si Si O Si Si O O O Si O Si O O Si O O O Si O O O O O Si Si O O Si O O O O O Si Si O O O O O O Si Si O Si O O O Si Si O O Si O O Si O Hf Hf O O O O O O O O O O O O Hf O O Hf Hf O O O Hf Hf O O Hf O Hf Hf O Hf Hf Hf Hf O O Hf O Hf O O O O O O O O O O Hf O O O O Hf Hf Hf Hf O O O O Hf O Hf O O Hf O O O O O O Y Lu O O Y Y O O Y Lu Y Y O O O O", "tags": "01001111001000010100011011110001001000001110110010001011111100011010110121211222221112211222122211121112112111222212111121112122211212222221211111111111111111111111", "positions_angstrom": [[7.958, 3.794, 7.58], [6.277, 8.741, 9.994], [5.118, 6.359, 5.28], [9.864, 5.05, 6.029], [2.898, 9.702, 9.48], [0.946, 2.876, 9.804], [3.457, 5.252, 10.149], [5.546, 10.468, 11.958], [9.252, 0.925, 7.731], [0.346, 1.408, 5.598], [9.371, 1.038, 16.442], [6.62, 9.999, 7.594], [1.799, 3.466, 8.542], [5.679, 4.941, 7.369], [5.818, 0.955, 5.421], [1.561, 7.439, 10.785], [1.825, 1.175, 6.276], [6.785, 9.794, 11.179], [1.164, 7.209, 6.487], [4.845, 2.131, 5.972], [5.746, 4.946, 5.736], [6.574, 3.98, 9.627], [8.904, 10.078, 14.213], [1.703, 10.051, 6.281], [1.014, 1.356, 10.448], [5.036, 6.913, 12.993], [7.625, 4.877, 10.578], [8.419, 2.173, 14.417], [5.318, 7.782, 7.61], [0.31, 5.913, 7.061], [3.46, 8.271, 5.935], [3.769, 4.809, 11.75], [8.858, 8.914, 8.76], [5.643, 9.071, 8.543], [2.585, 8.736, 10.771], [2.117, 8.838, 8.36], [7.311, 4.863, 5.271], [4.976, 3.59, 5.22], [1.847, 2.175, 7.564], [2.095, 8.552, 6.762], [9.258, 7.402, 9.351], [1.655, 6.964, 12.324], [7.784, 0.302, 10.241], [9.296, 1.217, 6.102], [8.794, 3.968, 11.131], [3.244, 3.979, 9.174], [4.357, 10.012, 8.861], [9.771, 6.56, 8.086], [8.156, 6.369, 10.003], [6.4, 3.652, 8.053], [5.002, 7.804, 6.01], [8.697, 2.614, 5.526], [0.023, 7.687, 10.37], [8.28, 0.032, 5.552], [10.336, 0.376, 9.932], [10.133, 7.929, 13.656], [4.758, 6.246, 10.188], [8.972, 0.02, 9.114], [8.579, 8.616, 13.602], [1.503, 6.429, 14.731], [6.719, 10.214, 5.957], [3.318, 1.574, 5.698], [5.481, 2.404, 7.482], [0.994, 1.502, 12.039], [1.284, 7.718, 13.716], [8.514, 4.124, 6.084], [2.428, 0.663, 9.988], [6.064, 8.851, 5.332], [8.336, 0.716, 15.212], [7.815, 8.893, 12.181], [1.253, 4.799, 7.793], [5.147, 5.917, 11.781], [6.189, 2.522, 21.957], [4.121, 9.5, 19.444], [7.654, 2.519, 23.349], [3.988, 5.242, 15.045], [6.975, 4.995, 16.335], [0.936, 6.022, 21.96], [0.936, 9.526, 21.956], [0.939, 2.525, 21.966], [8.912, 9.535, 21.759], [3.7, 7.776, 23.715], [4.578, 0.873, 20.102], [4.643, 2.687, 17.799], [2.136, 6.169, 9.966], [6.506, 4.267, 23.779], [3.663, 9.536, 21.76], [8.041, 9.504, 19.752], [1.923, 2.142, 18.473], [3.698, 4.274, 23.726], [5.076, 7.77, 22.25], [7.658, 6.019, 23.348], [2.211, 4.111, 16.672], [1.261, 7.774, 23.768], [8.914, 2.523, 21.767], [5.07, 0.772, 22.249], [3.565, 5.869, 19.652], [7.333, 2.696, 17.766], [7.502, 4.564, 19.401], [10.32, 0.775, 22.251], [1.879, 6.256, 18.44], [2.833, 6.115, 16.423], [0.226, 0.806, 18.009], [6.511, 7.77, 23.775], [0.941, 4.11, 18.319], [2.869, 9.434, 16.092], [7.659, 9.524, 23.345], [8.625, 2.611, 19.665], [10.127, 1.09, 20.043], [9.66, 9.568, 18.411], [2.408, 6.022, 23.345], [6.186, 9.521, 21.96], [2.407, 2.523, 23.354], [8.946, 4.274, 23.723], [10.185, 4.793, 16.7], [1.254, 0.772, 23.778], [10.069, 4.386, 20.023], [3.911, 0.25, 15.045], [9.932, 2.71, 18.076], [4.877, 4.237, 20.019], [8.945, 0.771, 23.724], [3.031, 2.443, 14.051], [2.335, 4.221, 19.862], [6.05, 4.3, 17.997], [6.503, 0.772, 23.774], [6.196, 9.463, 18.871], [3.696, 0.775, 23.722], [1.258, 4.276, 23.78], [10.323, 7.775, 22.247], [3.564, 2.598, 19.617], [0.634, 8.064, 18.524], [10.322, 4.271, 22.254], [4.484, 7.635, 20.092], [8.913, 6.025, 21.763], [8.95, 7.776, 23.716], [3.666, 6.02, 21.763], [2.407, 9.527, 23.344], [3.663, 2.527, 21.768], [5.07, 4.268, 22.254], [1.565, 0.48, 16.499], [6.187, 6.018, 21.964], [8.741, 6.169, 19.672], [1.217, 8.012, 16.551], [7.536, 7.625, 20.078], [7.481, 0.98, 19.694], [4.048, 10.307, 17.574], [9.411, 6.928, 17.905], [10.293, 7.539, 20.234], [6.098, 0.806, 17.72], [8.721, 3.343, 16.278], [6.605, 5.236, 11.828], [4.46, 5.677, 17.834], [9.809, 6.671, 15.799], [9.697, 2.775, 12.656], [2.113, 9.289, 19.009], [0.268, 4.122, 13.714], [2.368, 4.453, 13.631], [3.045, 2.08, 16.2], [3.481, 0.518, 13.039], [5.714, 6.607, 15.031], [7.858, 7.567, 14.623], [6.902, 0.374, 15.802], [2.146, 9.047, 14.014], [4.048, 7.738, 16.066]]}, "structure_after_r2SCAN": {"cell_angstrom": [10.5, 10.5, 29.0], "elements": "O O O O Si O Si O O O O O Si O O Si Si Si O Si Si O O O Si O Si O O Si O O O Si O O O O O Si Si O O Si O O O O O Si Si O O O O O O Si Si O Si O O O Si Si O O Si O O Si O Hf Hf O O O O O O O O O O O O Hf O O Hf Hf O O O Hf Hf O O Hf O Hf Hf O Hf Hf Hf Hf O O Hf O Hf O O O O O O O O O O Hf O O O O Hf Hf Hf Hf O O O O Hf O Hf O O Hf O O O O O O Y Lu O O Y Y O O Y Lu Y Y O O O O", "tags": "01001111001000010100011011110001001000001110110010001011111100011010110121211222221112211222122211121112112111222212111121112122211212222221211111111111111111111111", "positions_angstrom": [[7.958, 3.794, 7.58], [6.269, 8.797, 9.989], [5.118, 6.359, 5.28], [9.864, 5.05, 6.029], [2.9, 9.702, 9.478], [0.894, 2.874, 9.76], [3.44, 5.311, 10.131], [5.49, 10.743, 11.749], [9.252, 0.925, 7.731], [0.346, 1.408, 5.598], [9.407, 1.436, 16.143], [6.62, 9.999, 7.594], [1.799, 3.466, 8.542], [5.679, 4.941, 7.369], [5.818, 0.955, 5.421], [1.536, 7.466, 10.763], [1.825, 1.175, 6.276], [6.716, 9.998, 11.046], [1.164, 7.209, 6.487], [4.845, 2.131, 5.972], [5.746, 4.946, 5.736], [6.573, 3.973, 9.626], [8.95, 10.505, 13.92], [1.703, 10.051, 6.281], [0.988, 1.368, 10.419], [5.116, 7.254, 12.727], [7.582, 4.918, 10.577], [8.152, 2.436, 14.201], [5.318, 7.782, 7.61], [0.31, 5.913, 7.061], [3.46, 8.271, 5.935], [3.728, 5.015, 11.755], [8.858, 8.914, 8.76], [5.643, 9.071, 8.543], [2.573, 8.741, 10.75], [2.117, 8.838, 8.36], [7.311, 4.863, 5.271], [4.976, 3.59, 5.22], [1.847, 2.175, 7.564], [2.095, 8.552, 6.762], [9.242, 7.407, 9.343], [1.582, 7.031, 12.322], [7.709, 0.446, 10.066], [9.296, 1.217, 6.102], [8.779, 4.046, 11.149], [3.219, 3.982, 9.218], [4.357, 10.012, 8.861], [9.771, 6.56, 8.086], [8.12, 6.396, 9.981], [6.4, 3.652, 8.053], [5.002, 7.804, 6.01], [8.697, 2.614, 5.526], [0.002, 7.711, 10.351], [8.28, 0.032, 5.552], [10.291, 0.382, 9.976], [10.051, 8.236, 13.42], [4.753, 6.277, 10.061], [8.955, 0.029, 9.088], [8.569, 9.015, 13.41], [1.308, 6.776, 14.712], [6.719, 10.214, 5.957], [3.318, 1.574, 5.698], [5.481, 2.404, 7.482], [1.053, 1.588, 12.003], [1.177, 7.99, 13.603], [8.514, 4.124, 6.084], [2.402, 0.672, 9.956], [6.064, 8.851, 5.332], [8.293, 1.015, 15.031], [7.801, 9.188, 12.007], [1.253, 4.799, 7.793], [5.131, 6.082, 11.687], [6.128, 3.085, 21.641], [4.01, 10.118, 19.076], [7.592, 3.083, 23.034], [3.951, 5.734, 14.738], [6.964, 5.698, 16.038], [0.874, 6.585, 21.644], [0.875, 10.09, 21.641], [0.877, 3.088, 21.651], [8.85, 10.098, 21.443], [3.638, 8.339, 23.4], [4.542, 1.429, 19.792], [4.691, 3.232, 17.497], [2.1, 6.198, 9.939], [6.445, 4.831, 23.463], [3.602, 10.1, 21.444], [7.925, 10.007, 19.478], [1.978, 2.621, 18.223], [3.637, 4.837, 23.411], [5.014, 8.334, 21.934], [7.597, 6.582, 23.033], [2.164, 4.513, 16.315], [1.2, 8.338, 23.453], [8.853, 3.086, 21.452], [5.008, 1.336, 21.933], [3.569, 6.421, 19.336], [7.397, 3.219, 17.295], [7.499, 5.036, 19.088], [10.259, 1.338, 21.936], [1.883, 6.855, 18.104], [2.867, 6.494, 16.187], [0.302, 1.205, 17.782], [6.45, 8.333, 23.459], [0.918, 4.565, 18.046], [2.658, 9.891, 15.785], [7.597, 10.087, 23.03], [8.651, 3.119, 19.32], [10.132, 1.657, 19.779], [9.569, 10.109, 18.23], [2.347, 6.585, 23.03], [6.124, 10.085, 21.644], [2.345, 3.087, 23.038], [8.884, 4.837, 23.407], [10.124, 5.335, 16.624], [1.193, 1.335, 23.462], [10.045, 4.898, 19.703], [3.816, 0.582, 14.718], [10.0, 3.119, 17.752], [4.872, 4.811, 19.736], [8.884, 1.335, 23.408], [3.07, 2.87, 13.827], [2.334, 4.788, 19.524], [6.141, 4.806, 17.611], [6.442, 1.336, 23.459], [6.058, 10.011, 18.615], [3.635, 1.338, 23.407], [1.196, 4.839, 23.465], [10.262, 8.338, 21.931], [3.594, 3.178, 19.315], [0.533, 8.566, 18.194], [10.261, 4.835, 21.939], [4.317, 8.243, 19.732], [8.852, 6.588, 21.447], [8.889, 8.339, 23.4], [3.604, 6.583, 21.447], [2.346, 10.09, 23.028], [3.602, 3.09, 21.452], [5.009, 4.832, 21.938], [1.517, 1.053, 16.142], [6.126, 6.581, 21.648], [8.675, 6.687, 19.387], [0.837, 8.714, 16.202], [7.432, 8.126, 19.773], [7.457, 1.524, 19.346], [3.973, 10.953, 17.228], [9.251, 7.546, 17.662], [10.245, 8.041, 19.93], [6.102, 1.336, 17.434], [9.014, 3.682, 15.839], [6.54, 5.3, 11.788], [4.465, 6.132, 17.522], [9.573, 7.138, 15.639], [9.625, 2.763, 12.608], [1.908, 10.008, 18.512], [0.018, 4.056, 13.96], [2.168, 4.759, 13.66], [3.109, 2.445, 15.984], [3.464, 0.98, 12.757], [5.667, 7.179, 14.826], [7.779, 8.086, 14.47], [6.954, 0.48, 15.678], [2.056, 9.311, 13.779], [3.875, 8.234, 15.881]]}, "run_times": ["melt and quench of 2 cells with the learned potential PET-MAD, 64 runs (164 atoms): 2,551 to 5,134 s each on 4 vCPUs (AMD EPYC, Intel Xeon).", "r²SCAN relaxation, 128 runs (164 atoms): 140 to 786 s each on 16 vCPUs (AMD EPYC, Intel Xeon).", "HSE06 single point, 4 runs (164 atoms): 558 to 772 s each on 16 vCPUs (AMD EPYC)."]}